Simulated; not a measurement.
{"formula": "LaAg3", "space_group": "Pmmn", "property": "plasma frequency and Fermi velocity", "method": {"name": "r²SCAN", "program": "The DFT code and BoltzTraP2 26.3.1", "known_error": "In our tests on 28 metals, its plasma frequencies missed the measured ones by 13% in the median and were mostly too high, most of all in the magnets Fe and FeSn, at 1.7 and 2.6 times the measured."}, "notes": ["BoltzTraP2 interpolated the bands from 1280 irreducible k-points. The sums over the Fermi surface are at 300 K, without spin–orbit coupling. The plasma frequency is Drude's, unscreened. All electrons are taken to have one mean free path λ, which isn't calculated. Correlations that make electrons heavier are left out."], "caution": "The crystal's structure or ground state is in some doubt; see the notes after the results.", "structure": {"origin_choice": 2, "cell": {"a": 4.902, "b": 6.541, "c": 5.698}, "sites": [["La", "2a", 0.25, 0.25, 0.1443], ["Ag", "2b", 0.25, 0.75, 0.2488], ["Ag", "4e", 0.25, 0.0223, 0.6464]], "relaxed_in": "r²SCAN", "starting_structure": "a calculated one from the Alexandria database"}, "values": {"plasma_frequency_eV": 3.61, "rms_fermi_velocity_1e5_m_per_s": 4.99, "resistivity_times_mean_free_path_1e-16_ohm_m2": 20.1, "lowest_plasma_frequency_eV": 3.06, "highest_plasma_frequency_eV": 3.96, "resistivity_times_mean_free_path_along_best_axis_1e-16_ohm_m2": 17.0, "resistivity_times_mean_free_path_along_worst_axis_1e-16_ohm_m2": 26.4}, "ground_state": {"method": "r²SCAN", "program": "dft", "energy_above_hull_meV_per_atom": 58, "magnetic_order": "none"}, "notes_on_the_results": {"notes": ["The plasma frequency is 3.96 eV along a, 3.74 along b and 3.06 along c, with a root mean square of 3.61. On their own k-mesh, these sums have 0.46 states per eV and atom at the Fermi level.", "The resistivity times λ is 17.0 × 10⁻¹⁶ Ω m² along a, 18.9 along b and 26.4 along c, with a harmonic mean of 20.1.", "The remaining notes are on the crystal's structure and ground state.", "Another structure of this formula, one from OQMD in space group Cmcm, lies 52 meV per atom below the crystal."]}, "run_times": {"this_property": ["r²SCAN single point with band energies (8 atoms, 240 k-points, bands at 84 k-points): 14 s on 4 vCPUs (AMD EPYC).", "r²SCAN single point with band energies, 7 runs (8 atoms, 240 k-points): from 15 s (bands at 200 k-points) to 44 s (bands at 320 k-points) on 16 vCPUs (Intel Xeon), summing to 2.9 min.", "BoltzTraP2, band interpolation and Boltzmann transport, 4 runs (8 atoms, 6 bands): from 3 s (200 irreducible k-points) to 13 s (1,280 irreducible k-points) on 4 vCPUs, summing to 26 s.", "Together these used 49 vCPU-minutes."]}}